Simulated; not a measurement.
{"material": "Ti₂N on InAlAs₂(001)", "family": "metallic compounds on III–V and II–VI semiconductors", "design": {"semiconductor": "InAlAs2", "face": "(001)", "contact": "Ti2N"}, "name": "Ti₂N on InAlAs₂(001)", "semiconductor": "InAlAs2", "semiconductor_face": "(001)", "contact": "Ti2N", "contact_structure": "relaxed from COD 1100031", "contact_space_group": "P4_2/mnm", "spin": "none, so any magnetic order is left out", "terminating_element": null, "segregated_element": null, "method": "Periodic cells of alternating semiconductor and contact, each with two interfaces and its own orientation of the contact, which takes the strain. The learned potential PET-MAD chose each cell's endings and arrangement. Our DFT code then relaxed all but the semiconductor's middle in r²SCAN (PAW, 480 eV). A barrier joins r²SCAN's Fermi level to the bulk's HSE06 band edges through the electrostatic potential in that middle, with spin–orbit coupling in the valence edge. It and the interface energy are means of the cell's two interfaces. The interface energy is against the bulk semiconductor and the strained contact, whose strain energy is the learned potential's, at the chemical potentials given, which are in the middle of any range that is left free, and against the pure element for any added atoms. That with no reservoir has each cell at the potentials that favour it least, of those that the two crystals allow with the difference between the two mixed elements held as given. A relaxation has settled once its forces are under 0.12 eV/Å and the next step promises under 0.03 eV, or once they are under 0.35 eV/Å and two steps have gained under 0.03 eV.", "check_against_measurements": {"summary": "This method failed its comparison with measurements on such contacts. Against 47 published barriers of cleanly laid contacts on III–V crystals, nearly all pure metals and two on an antimony-covered face, it was 0.30 eV off (root mean square), and 0.19 eV too low on average. The difference between two contacts on one crystal was 0.22 eV off, which is worse than the 0.17 eV of predicting none, though the difference between two semiconductors under one metal did beat that. These compounds, the ordered alloys and interface energies are unchecked. So these values are this method's, and aren't known to be a real contact's.", "properties": {}}, "notes": ["arsenic's chemical potential is against its layers as r²SCAN relaxed them, which lie much further apart than in grey arsenic", "every interface is clean and at 0 K; the search lets the outer 3 to 4 Å of each crystal mix, which for a reactive metal can take up most or all of the contact, as that may be only 11 Å thick", "the search is short and can miss the lowest arrangement, and the barriers have no image lowering or band bending", "the k-mesh is shifted to leave out the zone's centre, so states at a band's very edge aren't sampled; a negative barrier means that the Fermi level lies in the band, and its size is rough", "VASP supplied the band edges' small steps from the k-mesh to the true extrema, and the spin–orbit shift", "the two mixed elements' chemical potentials differ as the energies of formation of InAs and AlAs do, or as nearly as the contact allows", "InAlAs₂ is an ordered crystal, which stands for the alloy with equal parts"], "caution": "Some of these results are doubtful; see the notes after them.", "electron_barrier_eV": 0.5, "hole_barrier_eV": 0.86, "hse06_band_gap_eV": 1.36, "interface_energy_J_per_m2": 0.51, "interface_energy_with_no_reservoir_J_per_m2": 1.2, "values_are": "means over the cells", "cells_without_a_result": 0, "barrier_standard_error_eV": 0.08, "barrier_standard_error_is": "from the 0.14 eV by which such a contact's cells usually scatter", "chemical_potentials_against_the_elements_eV": {"In": -0.37, "Al": -0.85, "As": -0.37, "Ti": -1.1, "N": -2.2}, "cells": [{"contact_face": "(210)", "contact_strains_percent": [4.7, -1.1], "area_angstrom2": 103.6, "formula": "Al24As56In24N39Ti72", "electron_barrier_eV": 0.55, "hole_barrier_eV": 0.81, "interface_energy_J_per_m2": 0.41, "rough_electron_barriers_at_the_semiconductors_upper_and_lower_faces_from_the_field_in_its_middle_eV": [0.42, 0.67], "k_mesh": [4, 2, 1], "largest_force_eV_per_angstrom": 0.111, "relaxation_settled": true, "thickest_mixed_layer_angstrom": 0.0, "contact_atoms": 111, "contact_atoms_over_3.6_angstrom_from_the_semiconductors": 58, "structure_from_the_learned_potential": {"lattice_angstrom": [[4.156, 8.311, 0.0], [-8.311, 8.311, 0.0], [-1.631, -1.792, 38.143]], "species": ["N", "N", "N", "Ti", "Ti", "Ti", "Ti", "Ti", "Ti", "N", "N", "N", "N", "N", "N", "Ti", "Ti", "Ti", "Ti", "Ti", "Ti", "N", "N", "N", "Ti", "Ti", "Ti", "Ti", "Ti", "Ti", "As", "As", "As", "As", "As", "As", "As", "In", "In", "In", "In", "In", "In", "As", "As", "As", "As", "As", "As", "Al", "Al", "Al", "Al", "Al", "Al", "As", "As", "As", "As", "As", "As", "In", "In", "In", "In", "In", "In", "As", "As", "As", "As", "As", "As", "Al", "Al", "Al", "Al", "Al", "Al", "As", "As", "As", "As", "As", "As", "In", "In", "In", "In", "In", "In", "As", "As", "As", "As", "As", "As", "Al", "Al", "Al", "Al", "Al", "Al", "As", "As", "As", "As", "As", "As", "In", "In", "In", "In", "In", "In", "As", "As", "As", "As", "As", "As", "Al", "Al", "Al", "Al", "Al", "As", "Al", "As", "As", "As", "As", "As", "As", "Ti", "Ti", "Ti", "Ti", "Ti", "Ti", "N", "N", "N", "Ti", "Ti", "Ti", "Ti", "Ti", "Ti", "N", "N", "N", "N", "N", "N", "Ti", "Ti", "Ti", "Ti", "Ti", "Ti", "N", "N", "N", "Ti", "Ti", "Ti", "Ti", "Ti", "Ti", "N", "N", "N", "Ti", "Ti", "Ti", "Ti", "Ti", "Ti", "N", "N", "N", "Ti", "Ti", "Ti", "Ti", "Ti", "Ti", "N", "N", "N", "Ti", "Ti", "Ti", "Ti", "Ti", "Ti", "N", "N", "N", "Ti", "Ti", "Ti", "Ti", "Ti", "Ti", "N", "N", "N", "Ti", "Ti", "Ti", "Ti", "Ti", "Ti"], "cartesian_positions_angstrom": [[-1.096, 4.811, -15.826], [1.687, 10.344, -15.804], [0.302, 7.582, -15.8], [-4.127, 6.514, -15.484], [-2.738, 9.298, -15.464], [-1.366, 12.065, -15.469], [0.741, 5.552, -15.298], [-0.642, 2.781, -15.283], [2.122, 8.318, -15.232], [-5.865, 12.859, -14.72], [-7.244, 10.095, -14.72], [-4.472, 15.633, -14.626], [-3.716, 4.505, -14.563], [-2.317, 7.285, -14.529], [-0.932, 10.042, -14.513], [-5.486, 9.072, -14.27], [-2.712, 14.61, -14.306], [-4.101, 11.849, -14.219], [-1.893, 5.274, -14.011], [0.888, 10.849, -13.952], [-0.461, 8.032, -13.887], [-5.091, 7.036, -13.756], [-2.313, 12.633, -13.69], [-3.704, 9.846, -13.682], [0.004, 0.652, -13.373], [1.438, 3.355, -13.331], [2.669, 6.133, -13.314], [-3.414, 7.927, -13.005], [-4.796, 5.137, -13.004], [-1.984, 10.634, -12.964], [0.228, 5.722, -12.744], [-1.044, 3.075, -12.67], [1.754, 8.556, -12.46], [-6.394, 8.778, -11.83], [-4.895, 12.519, -11.74], [-1.508, 8.507, -11.463], [-0.078, 11.696, -11.417], [-2.551, 6.116, -10.667], [-6.227, 6.208, -10.531], [1.945, 10.296, -10.208], [-6.233, 10.761, -10.155], [2.109, 6.286, -10.293], [-1.944, 10.498, -9.795], [-0.181, 6.171, -8.901], [-4.074, 14.621, -8.686], [-4.241, 6.227, -8.63], [-0.052, 2.143, -8.653], [-4.186, 10.437, -8.523], [0.119, 10.289, -8.257], [0.035, 12.522, -7.186], [-4.153, 8.267, -7.252], [-4.158, 12.572, -7.25], [0.024, 0.021, -7.287], [-0.035, 4.239, -7.337], [-0.019, 8.1, -7.238], [-2.08, 12.479, -5.899], [-6.231, 8.322, -5.913], [-6.267, 12.487, -5.945], [2.096, 8.271, -5.924], [-2.041, 4.182, -5.884], [-2.087, 8.285, -5.899], [-2.078, 10.389, -4.298], [-6.233, 6.233, -4.298], [-6.233, 10.389, -4.298], [2.078, 6.233, -4.298], [2.078, 10.389, -4.298], [-2.078, 6.233, -4.298], [0.0, 10.389, -2.695], [-4.156, 6.233, -2.695], [-4.156, 10.389, -2.695], [-4.156, 14.545, -2.695], [0.0, 2.078, -2.695], [0.0, 6.233, -2.695], [0.0, 12.467, -1.348], [-4.156, 8.311, -1.348], [-4.156, 12.467, -1.348], [0.0, 0.0, -1.348], [0.0, 4.156, -1.348], [0.0, 8.311, -1.348], [-2.078, 12.467, 0.0], [-6.233, 8.311, 0.0], [-6.233, 12.467, 0.0], [2.078, 8.311, 0.0], [-2.078, 4.156, 0.0], [-2.078, 8.311, 0.0], [-2.078, 10.389, 1.603], [-6.233, 6.233, 1.603], [-6.233, 10.389, 1.603], [2.078, 6.233, 1.603], [2.078, 10.389, 1.603], [-2.078, 6.233, 1.603], [0.0, 10.389, 3.206], [-4.156, 6.233, 3.206], [-4.156, 10.389, 3.206], [-4.156, 14.545, 3.206], [0.0, 2.078, 3.206], [0.0, 6.233, 3.206], [0.0, 12.467, 4.554], [-4.156, 8.311, 4.554], [-4.156, 12.467, 4.554], [0.0, 0.0, 4.554], [0.0, 4.156, 4.554], [0.0, 8.311, 4.554], [-2.054, 12.478, 5.936], [-6.214, 8.302, 5.925], [-6.24, 12.432, 5.876], [2.05, 8.356, 5.92], [-2.108, 4.172, 5.908], [-2.059, 8.241, 5.92], [2.006, 6.213, 7.409], [-1.921, 10.338, 7.462], [1.943, 10.454, 7.535], [-6.17, 10.385, 7.516], [-2.115, 14.562, 7.565], [-2.097, 6.183, 7.587], [-0.069, 2.093, 8.988], [-3.975, 10.63, 8.987], [-4.304, 14.66, 9.07], [-4.175, 6.28, 9.217], [0.039, 5.992, 9.155], [-0.014, 10.068, 9.322], [-4.145, 8.526, 10.197], [3.837, 8.445, 10.378], [-3.692, 12.71, 10.405], [0.438, 3.946, 10.466], [-0.078, 7.951, 10.594], [-6.425, 8.534, 11.278], [-3.858, 5.312, 11.533], [-0.66, 11.255, 11.503], [-5.706, 11.822, 11.597], [-2.282, 7.914, 11.786], [2.312, 8.994, 12.486], [-0.561, 3.45, 12.675], [0.886, 6.31, 12.704], [-5.123, 9.741, 13.07], [-6.415, 6.888, 13.079], [-3.737, 12.419, 13.077], [-0.242, 8.718, 13.325], [-3.0, 3.16, 13.343], [-1.646, 5.921, 13.369], [-3.406, 10.541, 13.729], [-2.033, 13.26, 13.763], [-4.802, 7.743, 13.808], [1.7, 4.042, 14.03], [0.283, 1.25, 14.038], [3.01, 6.842, 14.074], [-3.022, 8.54, 14.299], [-1.623, 11.292, 14.331], [-4.4, 5.735, 14.342], [-3.421, 15.863, 14.559], [-4.81, 13.142, 14.598], [-6.202, 10.326, 14.601], [0.138, 10.281, 14.716], [-1.281, 7.515, 14.752], [-2.66, 4.728, 14.76], [-0.949, 3.755, 15.293], [1.827, 9.286, 15.286], [0.419, 6.531, 15.32], [-3.014, 13.854, 15.523], [-5.773, 8.32, 15.533], [-4.385, 11.081, 15.539], [-0.504, 1.723, 15.849], [0.867, 4.5, 15.874], [2.258, 7.267, 15.873], [0.508, 11.826, 16.131], [-2.273, 6.298, 16.135], [-0.881, 9.078, 16.11], [-5.623, 13.555, 16.489], [-4.226, 16.329, 16.473], [-7.001, 10.791, 16.479], [-3.841, 12.552, 17.013], [-6.614, 7.013, 17.008], [-5.225, 9.787, 17.018], [-2.102, 11.538, 17.358], [-4.879, 6.0, 17.373], [-3.492, 8.774, 17.379], [1.472, 7.736, 17.728], [-1.302, 2.182, 17.717], [0.079, 4.957, 17.736], [-1.696, 9.538, 17.975], [-0.314, 12.309, 17.981], [-3.087, 6.77, 17.986], [-3.472, 14.117, 18.356], [-6.243, 8.58, 18.358], [-4.851, 11.348, 18.364], [-1.275, 7.527, 18.583], [0.104, 10.297, 18.59], [-2.666, 4.758, 18.593], [0.468, 6.527, 19.098], [1.851, 9.294, 19.095], [-0.922, 3.753, 19.096], [2.211, 5.517, 19.607], [3.594, 8.293, 19.608], [0.823, 2.756, 19.615], [-2.527, 10.005, 19.838], [-1.143, 12.782, 19.834], [-3.903, 7.241, 19.845], [-5.682, 11.82, 20.226], [-4.295, 14.591, 20.213], [-7.063, 9.05, 20.212], [0.842, 8.086, 20.467], [-1.931, 2.551, 20.454], [-0.538, 5.33, 20.467], [-5.27, 9.815, 20.825], [-3.89, 12.587, 20.845], [-6.653, 7.044, 20.815], [-3.535, 8.8, 21.194], [-2.15, 11.565, 21.173], [-4.921, 6.035, 21.184], [-1.761, 7.802, 21.743], [-0.382, 10.565, 21.706], [-3.145, 5.052, 21.723], [-6.484, 12.298, 22.087], [-5.115, 15.044, 22.061], [-7.871, 9.512, 22.064]]}, "structure_relaxed_in_r2scan": {"lattice_angstrom": [[4.156, 8.311, 0.0], [-8.311, 8.311, 0.0], [-1.587, -1.905, 38.178]], "species": ["N", "N", "N", "Ti", "Ti", "Ti", "Ti", "Ti", "Ti", "N", "N", "N", "N", "N", "N", "Ti", "Ti", "Ti", "Ti", "Ti", "Ti", "N", "N", "N", "Ti", "Ti", "Ti", "Ti", "Ti", "Ti", "As", "As", "As", "As", "As", "As", "As", "In", "In", "In", "In", "In", "In", "As", "As", "As", "As", "As", "As", "Al", "Al", "Al", "Al", "Al", "Al", "As", "As", "As", "As", "As", "As", "In", "In", "In", "In", "In", "In", "As", "As", "As", "As", "As", "As", "Al", "Al", "Al", "Al", "Al", "Al", "As", "As", "As", "As", "As", "As", "In", "In", "In", "In", "In", "In", "As", "As", "As", "As", "As", "As", "Al", "Al", "Al", "Al", "Al", "Al", "As", "As", "As", "As", "As", "As", "In", "In", "In", "In", "In", "In", "As", "As", "As", "As", "As", "As", "Al", "Al", "Al", "Al", "Al", "As", "Al", "As", "As", "As", "As", "As", "As", "Ti", "Ti", "Ti", "Ti", "Ti", "Ti", "N", "N", "N", "Ti", "Ti", "Ti", "Ti", "Ti", "Ti", "N", "N", "N", "N", "N", "N", "Ti", "Ti", "Ti", "Ti", "Ti", "Ti", "N", "N", "N", "Ti", "Ti", "Ti", "Ti", "Ti", "Ti", "N", "N", "N", "Ti", "Ti", "Ti", "Ti", "Ti", "Ti", "N", "N", "N", "Ti", "Ti", "Ti", "Ti", "Ti", "Ti", "N", "N", "N", "Ti", "Ti", "Ti", "Ti", "Ti", "Ti", "N", "N", "N", "Ti", "Ti", "Ti", "Ti", "Ti", "Ti", "N", "N", "N", "Ti", "Ti", "Ti", "Ti", "Ti", "Ti"], "cartesian_positions_angstrom": [[-1.058, 4.841, -15.821], [1.738, 10.364, -15.809], [0.348, 7.603, -15.8], [-4.162, 6.594, -15.488], [-2.741, 9.367, -15.45], [-1.373, 12.14, -15.456], [0.816, 5.55, -15.339], [-0.556, 2.761, -15.348], [2.221, 8.289, -15.31], [-5.801, 12.861, -14.682], [-7.157, 10.106, -14.684], [-4.405, 15.634, -14.576], [-3.68, 4.528, -14.546], [-2.276, 7.316, -14.504], [-0.892, 10.065, -14.49], [-5.42, 9.072, -14.194], [-2.673, 14.62, -14.119], [-4.033, 11.853, -14.154], [-1.852, 5.294, -14.038], [0.948, 10.852, -13.975], [-0.4, 8.03, -13.902], [-5.014, 7.047, -13.687], [-2.248, 12.626, -13.607], [-3.645, 9.854, -13.62], [0.016, 0.71, -13.345], [1.521, 3.372, -13.299], [2.717, 6.144, -13.301], [-3.337, 7.94, -12.968], [-4.708, 5.152, -12.964], [-1.905, 10.65, -12.921], [0.256, 5.728, -12.762], [-1.003, 3.101, -12.766], [1.785, 8.556, -12.505], [-6.336, 8.778, -11.806], [-4.772, 12.565, -11.707], [-1.439, 8.502, -11.432], [0.05, 11.657, -11.425], [-2.595, 6.09, -10.663], [-6.321, 6.202, -10.56], [1.922, 10.163, -10.167], [-6.239, 10.81, -10.168], [2.057, 6.255, -10.316], [-1.96, 10.496, -9.804], [-0.227, 6.156, -8.89], [-4.132, 14.62, -8.682], [-4.304, 6.213, -8.634], [-0.052, 2.127, -8.645], [-4.213, 10.43, -8.509], [0.084, 10.29, -8.23], [0.013, 12.527, -7.174], [-4.182, 8.258, -7.252], [-4.183, 12.567, -7.245], [0.003, 0.011, -7.281], [-0.057, 4.224, -7.333], [-0.054, 8.09, -7.234], [-2.103, 12.478, -5.89], [-6.252, 8.322, -5.9], [-6.287, 12.483, -5.933], [2.07, 8.276, -5.919], [-2.055, 4.178, -5.876], [-2.115, 8.282, -5.887], [-2.078, 10.389, -4.298], [-6.233, 6.233, -4.298], [-6.233, 10.389, -4.298], [2.078, 6.233, -4.298], [2.078, 10.389, -4.298], [-2.078, 6.233, -4.298], [0.0, 10.389, -2.695], [-4.156, 6.233, -2.695], [-4.156, 10.389, -2.695], [-4.156, 14.545, -2.695], [0.0, 2.078, -2.695], [0.0, 6.233, -2.695], [0.0, 12.467, -1.348], [-4.156, 8.311, -1.348], [-4.156, 12.467, -1.348], [0.0, 0.0, -1.348], [0.0, 4.156, -1.348], [0.0, 8.311, -1.348], [-2.078, 12.467, 0.0], [-6.233, 8.311, 0.0], [-6.233, 12.467, 0.0], [2.078, 8.311, 0.0], [-2.078, 4.156, 0.0], [-2.078, 8.311, 0.0], [-2.078, 10.389, 1.603], [-6.233, 6.233, 1.603], [-6.233, 10.389, 1.603], [2.078, 6.233, 1.603], [2.078, 10.389, 1.603], [-2.078, 6.233, 1.603], [0.0, 10.389, 3.206], [-4.156, 6.233, 3.206], [-4.156, 10.389, 3.206], [-4.156, 14.545, 3.206], [0.0, 2.078, 3.206], [0.0, 6.233, 3.206], [0.0, 12.467, 4.554], [-4.156, 8.311, 4.554], [-4.156, 12.467, 4.554], [0.0, 0.0, 4.554], [0.0, 4.156, 4.554], [0.0, 8.311, 4.554], [-2.058, 12.491, 5.918], [-6.215, 8.333, 5.92], [-6.243, 12.445, 5.872], [2.05, 8.365, 5.9], [-2.096, 4.183, 5.9], [-2.06, 8.25, 5.909], [1.98, 6.23, 7.398], [-1.972, 10.352, 7.451], [1.929, 10.455, 7.522], [-6.17, 10.412, 7.532], [-2.091, 14.581, 7.541], [-2.046, 6.196, 7.583], [-0.08, 2.178, 8.98], [-3.991, 10.71, 9.022], [-4.307, 14.77, 8.991], [-4.144, 6.309, 9.162], [0.066, 6.067, 9.205], [-0.049, 10.142, 9.272], [-4.102, 8.547, 10.15], [3.857, 8.516, 10.37], [-3.81, 12.895, 10.419], [0.41, 4.002, 10.508], [-0.049, 8.071, 10.604], [-6.372, 8.47, 11.19], [-3.842, 5.385, 11.5], [-0.634, 11.405, 11.506], [-5.746, 11.805, 11.592], [-2.27, 7.91, 11.76], [2.36, 8.911, 12.484], [-0.6, 3.483, 12.703], [0.83, 6.301, 12.796], [-5.186, 9.745, 13.054], [-6.506, 6.874, 13.049], [-3.795, 12.455, 13.059], [-0.239, 8.659, 13.346], [-3.031, 3.17, 13.361], [-1.665, 5.92, 13.39], [-3.446, 10.546, 13.667], [-2.079, 13.27, 13.708], [-4.847, 7.745, 13.744], [1.651, 4.092, 14.033], [0.215, 1.288, 14.052], [2.991, 6.839, 14.074], [-3.073, 8.539, 14.223], [-1.649, 11.313, 14.197], [-4.444, 5.728, 14.255], [-3.446, 15.896, 14.538], [-4.834, 13.123, 14.6], [-6.228, 10.342, 14.58], [0.092, 10.279, 14.675], [-1.335, 7.534, 14.73], [-2.71, 4.746, 14.756], [-1.008, 3.778, 15.367], [1.769, 9.31, 15.351], [0.364, 6.556, 15.394], [-2.98, 13.784, 15.534], [-5.744, 8.253, 15.526], [-4.353, 11.02, 15.528], [-0.524, 1.723, 15.871], [0.842, 4.5, 15.876], [2.248, 7.258, 15.878], [0.408, 11.853, 16.091], [-2.372, 6.351, 16.095], [-0.976, 9.122, 16.067], [-5.641, 13.538, 16.455], [-4.245, 16.317, 16.439], [-7.017, 10.776, 16.441], [-3.867, 12.531, 17.004], [-6.651, 6.996, 16.992], [-5.257, 9.775, 17.003], [-2.14, 11.534, 17.445], [-4.923, 6.002, 17.457], [-3.531, 8.769, 17.452], [1.546, 7.665, 17.771], [-1.224, 2.128, 17.759], [0.152, 4.894, 17.777], [-1.692, 9.505, 17.982], [-0.306, 12.281, 17.986], [-3.082, 6.74, 17.99], [-3.55, 14.129, 18.339], [-6.313, 8.59, 18.333], [-4.922, 11.361, 18.345], [-1.228, 7.478, 18.489], [0.155, 10.242, 18.489], [-2.619, 4.706, 18.497], [0.491, 6.481, 19.116], [1.882, 9.252, 19.112], [-0.893, 3.708, 19.121], [2.211, 5.486, 19.755], [3.604, 8.252, 19.739], [0.838, 2.716, 19.746], [-2.399, 9.908, 19.902], [-1.013, 12.678, 19.9], [-3.775, 7.138, 19.91], [-5.631, 11.759, 20.265], [-4.247, 14.53, 20.253], [-7.016, 8.991, 20.245], [0.823, 8.067, 20.465], [-1.941, 2.526, 20.461], [-0.568, 5.3, 20.464], [-5.177, 9.72, 20.798], [-3.796, 12.5, 20.793], [-6.558, 6.958, 20.782], [-3.441, 8.724, 21.244], [-2.076, 11.494, 21.231], [-4.831, 5.96, 21.237], [-1.679, 7.725, 21.829], [-0.304, 10.489, 21.781], [-3.065, 4.973, 21.804], [-6.319, 12.15, 22.181], [-4.944, 14.899, 22.162], [-7.723, 9.392, 22.142]]}}, {"contact_face": "(210)", "contact_strains_percent": [6.5, -2.8], "area_angstrom2": 69.1, "formula": "Al16As35In14N25Ti48", "electron_barrier_eV": 0.38, "hole_barrier_eV": 0.98, "interface_energy_J_per_m2": 0.59, "k_mesh": [4, 2, 1], "largest_force_eV_per_angstrom": 0.067, "relaxation_settled": true, "thickest_mixed_layer_angstrom": 0.0, "contact_atoms": 73, "contact_atoms_over_3.6_angstrom_from_the_semiconductors": 38, "structure_from_the_learned_potential": {"lattice_angstrom": [[4.156, 4.156, 0.0], [-8.311, 8.311, 0.0], [-1.978, -2.27, 36.277]], "species": ["N", "N", "Ti", "Ti", "Ti", "Ti", "N", "N", "N", "N", "Ti", "Ti", "Ti", "Ti", "N", "N", "Ti", "Ti", "Ti", "Ti", "As", "As", "As", "In", "As", "As", "In", "Al", "Al", "Al", "Al", "As", "As", "As", "As", "In", "In", "In", "In", "As", "As", "As", "As", "Al", "Al", "Al", "Al", "As", "As", "As", "As", "In", "In", "In", "In", "As", "As", "As", "As", "Al", "Al", "Al", "Al", "As", "As", "As", "As", "In", "In", "In", "In", "As", "As", "As", "As", "Al", "Al", "Al", "Al", "As", "As", "As", "As", "As", "As", "Ti", "Ti", "Ti", "Ti", "N", "N", "Ti", "Ti", "Ti", "Ti", "N", "N", "N", "Ti", "Ti", "Ti", "Ti", "N", "N", "Ti", "Ti", "Ti", "Ti", "N", "N", "Ti", "Ti", "Ti", "Ti", "N", "N", "Ti", "Ti", "Ti", "Ti", "N", "N", "Ti", "Ti", "Ti", "Ti", "N", "N", "Ti", "Ti", "Ti", "Ti", "N", "N", "Ti", "Ti", "Ti", "Ti"], "cartesian_positions_angstrom": [[0.879, 1.262, -13.575], [2.964, 3.328, -13.557], [-4.878, 7.029, -13.203], [-2.796, 9.098, -13.197], [0.959, 3.267, -13.015], [3.023, 5.332, -13.048], [1.558, 6.808, -12.52], [-0.532, 4.734, -12.521], [-2.638, 11.041, -12.241], [-4.749, 8.947, -12.248], [-2.049, 6.279, -12.132], [0.038, 8.335, -12.025], [-6.761, 8.896, -11.789], [-4.598, 10.891, -11.669], [-3.983, 6.153, -11.548], [-1.941, 8.237, -11.415], [-1.285, 3.407, -11.131], [0.771, 5.5, -11.154], [-1.657, 10.077, -10.69], [-3.763, 7.997, -10.691], [1.374, 2.947, -10.472], [3.334, 4.936, -10.549], [0.808, 7.528, -9.566], [-1.439, 5.704, -9.203], [-3.703, 10.233, -9.028], [-4.1, 6.495, -8.573], [-0.022, 2.039, -8.308], [0.058, 8.501, -7.374], [-4.083, 8.482, -7.269], [0.094, -0.388, -7.331], [-0.15, 4.427, -7.156], [-2.001, 8.323, -5.962], [-6.189, 8.315, -5.934], [2.086, 4.14, -6.0], [-2.171, 4.149, -5.829], [-2.078, 6.233, -4.298], [-6.233, 6.233, -4.298], [2.078, 2.078, -4.298], [2.078, 6.233, -4.298], [0.0, 6.233, -2.695], [-4.156, 6.233, -2.695], [-4.156, 10.389, -2.695], [0.0, 2.078, -2.695], [0.0, 8.311, -1.348], [-4.156, 8.311, -1.348], [0.0, 0.0, -1.348], [0.0, 4.156, -1.348], [-2.078, 8.311, 0.0], [-6.233, 8.311, 0.0], [2.078, 4.156, 0.0], [-2.078, 4.156, 0.0], [-2.078, 6.233, 1.603], [-6.233, 6.233, 1.603], [2.078, 2.078, 1.603], [2.078, 6.233, 1.603], [0.0, 6.233, 3.206], [-4.156, 6.233, 3.206], [-4.156, 10.389, 3.206], [0.0, 2.078, 3.206], [0.0, 8.311, 4.554], [-4.156, 8.311, 4.554], [0.0, 0.0, 4.554], [0.0, 4.156, 4.554], [-2.07, 8.296, 5.908], [-6.252, 8.358, 5.885], [2.074, 4.121, 5.899], [-2.062, 4.121, 5.956], [-2.118, 10.427, 7.422], [-1.993, 1.994, 7.527], [-1.991, 6.231, 7.531], [1.962, 2.078, 7.54], [-4.184, 6.324, 8.989], [-4.221, 10.518, 9.02], [0.132, 6.1, 9.168], [-0.031, 2.051, 9.354], [-4.011, 4.189, 10.196], [-3.972, 8.437, 10.273], [-0.292, 4.136, 10.716], [4.055, 4.088, 10.674], [-1.853, 8.022, 11.354], [-2.393, 4.641, 11.956], [-6.979, 7.095, 12.246], [-5.063, 9.09, 12.352], [0.71, 3.562, 12.99], [2.693, 5.538, 13.031], [-2.631, 6.794, 13.358], [-0.472, 8.756, 13.416], [-5.044, 11.283, 13.735], [-7.192, 9.243, 13.793], [-4.424, 6.45, 14.17], [-2.353, 8.568, 14.278], [-1.748, 3.713, 14.347], [0.367, 5.844, 14.444], [-2.239, 10.526, 14.764], [-4.319, 8.44, 14.774], [0.448, 7.824, 14.978], [-3.771, 12.061, 15.176], [-5.863, 10.0, 15.171], [3.063, 5.22, 15.644], [0.962, 3.151, 15.637], [-3.608, 5.613, 15.921], [-1.484, 7.735, 15.928], [-1.005, 3.047, 16.23], [1.074, 5.125, 16.233], [-6.636, 8.698, 16.549], [-4.569, 10.775, 16.544], [-0.874, 4.986, 16.962], [1.177, 7.11, 16.866], [-2.407, 6.532, 17.315], [-0.344, 8.632, 17.41], [-3.925, 8.051, 17.715], [-1.848, 10.132, 17.71], [-0.231, 2.28, 18.08], [1.838, 4.355, 18.076], [-5.875, 7.926, 18.385], [-3.798, 10.003, 18.384], [-3.214, 5.284, 18.738], [-1.155, 7.344, 18.741], [-5.749, 9.876, 19.065], [-3.677, 11.958, 19.055], [1.038, 3.086, 19.464], [3.106, 5.171, 19.46], [-0.488, 4.612, 19.89], [1.582, 6.696, 19.874], [-5.098, 7.151, 20.216], [-3.024, 9.225, 20.216], [-2.455, 4.499, 20.56], [-0.374, 6.579, 20.562], [0.234, 1.807, 20.84], [2.317, 3.891, 20.843], [-2.326, 6.449, 21.253], [-0.253, 8.533, 21.248], [-3.816, 7.941, 21.582], [-1.742, 10.031, 21.577], [-5.345, 9.458, 22.077], [-3.26, 11.556, 22.071], [-1.71, 3.75, 22.384], [0.368, 5.83, 22.388]]}, "structure_relaxed_in_r2scan": {"lattice_angstrom": [[4.156, 4.156, 0.0], [-8.311, 8.311, 0.0], [-2.052, -2.174, 36.285]], "species": ["N", "N", "Ti", "Ti", "Ti", "Ti", "N", "N", "N", "N", "Ti", "Ti", "Ti", "Ti", "N", "N", "Ti", "Ti", "Ti", "Ti", "As", "As", "As", "In", "As", "As", "In", "Al", "Al", "Al", "Al", "As", "As", "As", "As", "In", "In", "In", "In", "As", "As", "As", "As", "Al", "Al", "Al", "Al", "As", "As", "As", "As", "In", "In", "In", "In", "As", "As", "As", "As", "Al", "Al", "Al", "Al", "As", "As", "As", "As", "In", "In", "In", "In", "As", "As", "As", "As", "Al", "Al", "Al", "Al", "As", "As", "As", "As", "As", "As", "Ti", "Ti", "Ti", "Ti", "N", "N", "Ti", "Ti", "Ti", "Ti", "N", "N", "N", "Ti", "Ti", "Ti", "Ti", "N", "N", "Ti", "Ti", "Ti", "Ti", "N", "N", "Ti", "Ti", "Ti", "Ti", "N", "N", "Ti", "Ti", "Ti", "Ti", "N", "N", "Ti", "Ti", "Ti", "Ti", "N", "N", "Ti", "Ti", "Ti", "Ti", "N", "N", "Ti", "Ti", "Ti", "Ti"], "cartesian_positions_angstrom": [[0.901, 1.251, -13.556], [2.971, 3.329, -13.552], [-4.838, 6.998, -13.22], [-2.768, 9.077, -13.2], [0.928, 3.301, -13.052], [2.984, 5.377, -13.109], [1.522, 6.846, -12.468], [-0.547, 4.749, -12.464], [-2.63, 11.047, -12.248], [-4.731, 8.953, -12.256], [-2.052, 6.29, -12.082], [0.013, 8.363, -12.006], [-6.741, 8.903, -11.793], [-4.619, 10.93, -11.698], [-3.98, 6.159, -11.515], [-1.936, 8.251, -11.413], [-1.291, 3.385, -11.089], [0.826, 5.464, -11.122], [-1.683, 10.129, -10.68], [-3.784, 8.007, -10.671], [1.396, 2.916, -10.522], [3.38, 4.952, -10.606], [0.783, 7.507, -9.527], [-1.481, 5.711, -9.185], [-3.724, 10.218, -9.011], [-4.15, 6.49, -8.552], [-0.062, 2.069, -8.326], [0.044, 8.504, -7.373], [-4.098, 8.467, -7.251], [0.122, -0.337, -7.367], [-0.132, 4.418, -7.17], [-2.005, 8.322, -5.948], [-6.195, 8.309, -5.904], [2.104, 4.144, -5.984], [-2.172, 4.153, -5.836], [-2.078, 6.233, -4.298], [-6.233, 6.233, -4.298], [2.078, 2.078, -4.298], [2.078, 6.233, -4.298], [0.0, 6.233, -2.695], [-4.156, 6.233, -2.695], [-4.156, 10.389, -2.695], [0.0, 2.078, -2.695], [0.0, 8.311, -1.348], [-4.156, 8.311, -1.348], [0.0, 0.0, -1.348], [0.0, 4.156, -1.348], [-2.078, 8.311, 0.0], [-6.233, 8.311, 0.0], [2.078, 4.156, 0.0], [-2.078, 4.156, 0.0], [-2.078, 6.233, 1.603], [-6.233, 6.233, 1.603], [2.078, 2.078, 1.603], [2.078, 6.233, 1.603], [0.0, 6.233, 3.206], [-4.156, 6.233, 3.206], [-4.156, 10.389, 3.206], [0.0, 2.078, 3.206], [0.0, 8.311, 4.554], [-4.156, 8.311, 4.554], [0.0, 0.0, 4.554], [0.0, 4.156, 4.554], [-2.068, 8.269, 5.893], [-6.254, 8.346, 5.878], [2.077, 4.096, 5.904], [-2.064, 4.093, 5.942], [-2.111, 10.404, 7.403], [-1.974, 1.971, 7.54], [-2.005, 6.198, 7.52], [1.956, 2.047, 7.565], [-4.188, 6.264, 8.976], [-4.197, 10.436, 8.993], [0.116, 6.034, 9.131], [-0.039, 1.994, 9.389], [-4.035, 4.11, 10.17], [-3.959, 8.358, 10.276], [-0.295, 4.108, 10.737], [3.936, 3.972, 10.669], [-1.855, 8.02, 11.355], [-2.418, 4.62, 11.898], [-6.927, 7.155, 12.198], [-5.13, 9.085, 12.302], [0.696, 3.634, 13.025], [2.67, 5.544, 13.158], [-2.529, 6.711, 13.385], [-0.461, 8.746, 13.405], [-4.988, 11.31, 13.676], [-7.204, 9.33, 13.781], [-4.369, 6.452, 14.146], [-2.33, 8.579, 14.238], [-1.712, 3.673, 14.363], [0.376, 5.879, 14.457], [-2.178, 10.51, 14.743], [-4.259, 8.415, 14.745], [0.501, 7.832, 14.981], [-3.731, 12.077, 15.146], [-5.826, 10.015, 15.134], [3.122, 5.218, 15.713], [1.034, 3.131, 15.671], [-3.59, 5.619, 15.932], [-1.468, 7.759, 15.948], [-0.969, 3.057, 16.253], [1.096, 5.136, 16.245], [-6.578, 8.672, 16.497], [-4.51, 10.76, 16.485], [-0.843, 4.997, 16.924], [1.214, 7.115, 16.867], [-2.387, 6.55, 17.311], [-0.32, 8.635, 17.394], [-3.909, 8.073, 17.761], [-1.831, 10.15, 17.748], [-0.244, 2.335, 18.116], [1.809, 4.411, 18.108], [-5.877, 7.958, 18.377], [-3.801, 10.041, 18.371], [-3.173, 5.273, 18.717], [-1.111, 7.332, 18.722], [-5.768, 9.924, 18.986], [-3.703, 12.02, 18.963], [1.035, 3.124, 19.483], [3.094, 5.216, 19.474], [-0.496, 4.648, 19.97], [1.582, 6.732, 19.981], [-5.176, 7.261, 20.263], [-3.105, 9.341, 20.262], [-2.482, 4.557, 20.58], [-0.401, 6.636, 20.583], [0.225, 1.851, 20.854], [2.311, 3.926, 20.856], [-2.383, 6.537, 21.21], [-0.304, 8.617, 21.219], [-3.859, 8.019, 21.603], [-1.786, 10.107, 21.598], [-5.404, 9.55, 22.103], [-3.313, 11.649, 22.098], [-1.805, 3.87, 22.45], [0.272, 5.956, 22.449]]}}, {"contact_face": "(110)", "contact_strains_percent": [5.3, -2.8], "area_angstrom2": 86.3, "formula": "Al20As47In20N25Ti56", "electron_barrier_eV": 0.56, "hole_barrier_eV": 0.8, "interface_energy_J_per_m2": 0.54, "rough_electron_barriers_at_the_semiconductors_upper_and_lower_faces_from_the_field_in_its_middle_eV": [0.63, 0.5], "k_mesh": [6, 2, 1], "largest_force_eV_per_angstrom": 0.045, "relaxation_settled": true, "thickest_mixed_layer_angstrom": 0.0, "contact_atoms": 81, "contact_atoms_over_3.6_angstrom_from_the_semiconductors": 36, "structure_from_the_learned_potential": {"lattice_angstrom": [[4.156, 4.156, 0.0], [-12.467, 8.311, 0.0], [2.826, 0.34, 36.535]], "species": ["Ti", "Ti", "Ti", "N", "N", "Ti", "Ti", "Ti", "N", "N", "N", "Ti", "N", "N", "Ti", "N", "Ti", "Ti", "Ti", "Ti", "Ti", "Ti", "Ti", "Ti", "As", "As", "As", "As", "As", "As", "As", "In", "In", "In", "In", "In", "As", "As", "As", "As", "As", "Al", "Al", "Al", "Al", "Al", "As", "As", "As", "As", "As", "In", "In", "In", "In", "In", "As", "As", "As", "As", "As", "Al", "Al", "Al", "Al", "Al", "As", "As", "As", "As", "As", "In", "In", "In", "In", "In", "As", "As", "As", "As", "As", "Al", "Al", "Al", "Al", "Al", "As", "As", "As", "As", "As", "In", "In", "In", "In", "In", "As", "As", "As", "As", "As", "Al", "Al", "Al", "Al", "Al", "As", "As", "As", "As", "As", "Ti", "N", "Ti", "Ti", "Ti", "Ti", "Ti", "Ti", "Ti", "Ti", "N", "N", "Ti", "N", "Ti", "N", "Ti", "N", "Ti", "N", "N", "N", "Ti", "Ti", "Ti", "Ti", "Ti", "Ti", "Ti", "Ti", "Ti", "Ti", "Ti", "N", "N", "N", "N", "N", "N", "N", "N", "Ti", "Ti", "Ti", "Ti", "Ti", "Ti", "Ti", "Ti", "Ti", "Ti", "Ti", "Ti", "Ti", "Ti", "Ti", "Ti"], "cartesian_positions_angstrom": [[1.691, 2.784, -15.209], [-5.634, 10.095, -15.069], [-7.716, 8.038, -15.063], [-7.675, 5.917, -15.044], [-7.146, 11.621, -15.105], [-5.562, 5.887, -15.054], [-3.495, 7.951, -15.063], [-0.378, 0.675, -15.121], [-9.264, 9.588, -15.101], [-5.604, 7.991, -15.01], [-0.396, 2.772, -15.067], [-2.493, 2.776, -15.024], [-4.023, 4.33, -15.015], [-1.951, 6.414, -15.01], [-0.399, 4.87, -15.009], [1.691, 4.853, -15.035], [-10.318, 8.571, -13.699], [-8.217, 10.621, -13.685], [-0.9, 7.444, -13.582], [-2.994, 5.378, -13.585], [-7.673, 5.918, -13.05], [-0.208, 2.671, -13.047], [-5.635, 8.027, -12.955], [1.795, 4.626, -12.916], [-8.119, 8.375, -12.4], [-2.704, 3.036, -12.361], [-5.925, 10.504, -12.376], [-5.263, 5.563, -12.298], [0.036, 0.328, -12.374], [-0.697, 5.105, -12.289], [-3.178, 7.68, -12.232], [1.909, 2.648, -10.62], [-2.021, 6.28, -10.118], [-2.108, 1.526, -10.084], [-6.093, 6.842, -9.961], [-6.216, 9.696, -9.871], [-8.504, 10.417, -8.842], [0.052, 2.108, -8.708], [-8.235, 6.231, -8.571], [0.028, 6.266, -8.52], [-4.059, 6.191, -8.486], [-8.41, 8.383, -7.317], [-4.118, 4.139, -7.151], [-4.093, 8.328, -7.187], [0.013, -0.002, -7.368], [-0.01, 4.118, -7.251], [-10.435, 8.305, -5.927], [-6.199, 4.159, -5.853], [-6.267, 8.33, -5.96], [2.103, 4.154, -5.95], [-2.042, 4.146, -5.867], [-6.233, 10.389, -4.298], [-2.078, 6.233, -4.298], [-6.233, 6.233, -4.298], [-10.389, 10.389, -4.298], [-2.078, 2.078, -4.298], [-8.311, 6.233, -2.695], [0.0, 6.233, -2.695], [-4.156, 6.233, -2.695], [-8.311, 10.389, -2.695], [0.0, 2.078, -2.695], [-8.311, 8.311, -1.348], [-4.156, 4.156, -1.348], [-4.156, 8.311, -1.348], [0.0, 0.0, -1.348], [0.0, 4.156, -1.348], [-10.389, 8.311, 0.0], [-6.233, 4.156, 0.0], [-6.233, 8.311, 0.0], [2.078, 4.156, 0.0], [-2.078, 4.156, 0.0], [-6.233, 10.389, 1.603], [-2.078, 6.233, 1.603], [-6.233, 6.233, 1.603], [-10.389, 10.389, 1.603], [-2.078, 2.078, 1.603], [-8.311, 6.233, 3.206], [0.0, 6.233, 3.206], [-4.156, 6.233, 3.206], [-8.311, 10.389, 3.206], [0.0, 2.078, 3.206], [-8.311, 8.311, 4.554], [-4.156, 4.156, 4.554], [-4.156, 8.311, 4.554], [0.0, 0.0, 4.554], [0.0, 4.156, 4.554], [-10.397, 8.482, 5.933], [-6.244, 4.074, 5.886], [-6.234, 8.313, 5.809], [2.094, 4.183, 6.009], [-2.074, 4.054, 5.918], [-6.3, 10.44, 7.281], [-6.173, 6.232, 7.345], [-2.114, 6.121, 7.487], [-1.995, 2.089, 7.714], [2.065, 2.187, 7.749], [-8.343, 6.107, 8.764], [-0.092, 6.162, 9.146], [-4.271, 6.013, 9.1], [-8.098, 10.31, 9.16], [0.056, 2.109, 9.517], [-3.608, 8.215, 9.993], [-8.272, 8.077, 10.158], [-4.94, 3.93, 10.505], [-0.188, 4.238, 10.755], [-7.694, 11.29, 11.471], [-2.4, 5.894, 11.756], [1.787, 5.644, 11.852], [-9.952, 9.038, 11.785], [-5.144, 8.628, 11.945], [-7.146, 6.595, 11.955], [0.062, 1.413, 12.302], [-4.636, 3.99, 12.463], [2.224, 3.245, 12.446], [-2.581, 8.251, 12.558], [-4.722, 6.088, 12.574], [-2.448, 3.774, 13.082], [-7.546, 8.927, 13.101], [-0.341, 5.984, 13.163], [-9.533, 6.769, 13.123], [-8.062, 11.52, 14.405], [0.225, 1.138, 14.422], [-1.258, 4.726, 14.506], [-10.151, 9.423, 14.442], [2.316, 3.218, 14.478], [2.305, 5.312, 14.538], [-6.511, 9.982, 14.508], [0.229, 3.213, 14.549], [-4.883, 6.302, 14.574], [-4.913, 8.414, 14.603], [-8.583, 7.901, 14.535], [-2.812, 8.384, 14.599], [-3.352, 2.693, 14.608], [-7.011, 6.346, 14.619], [-2.767, 6.269, 14.611], [-4.864, 4.198, 14.627], [-9.659, 6.891, 15.912], [-2.306, 3.732, 15.975], [-7.561, 8.968, 15.909], [-0.251, 5.787, 15.983], [0.312, 1.073, 16.552], [-4.848, 6.254, 16.637], [2.392, 3.15, 16.557], [-2.768, 8.332, 16.649], [3.413, 4.212, 17.972], [-5.918, 5.247, 18.038], [1.338, 2.128, 17.972], [-3.841, 7.323, 18.039], [-2.287, 3.685, 18.047], [-7.488, 8.888, 17.969], [-0.208, 5.765, 18.049], [-9.567, 6.812, 17.971], [-2.275, 1.592, 17.994], [-7.466, 6.791, 17.938], [-0.194, 3.666, 17.991], [-5.389, 8.871, 17.942], [-7.514, 10.987, 18.032], [-4.371, 3.698, 18.091], [-9.587, 8.907, 18.026], [-2.295, 5.774, 18.081], [0.274, 1.119, 19.392], [-4.905, 6.307, 19.439], [2.35, 3.197, 19.392], [-2.826, 8.388, 19.445], [-2.216, 3.613, 20.114], [-7.414, 8.819, 20.027], [-0.143, 5.694, 20.114], [-9.493, 6.743, 20.029]]}, "structure_relaxed_in_r2scan": {"lattice_angstrom": [[4.156, 4.156, 0.0], [-12.467, 8.311, 0.0], [2.712, 0.423, 36.498]], "species": ["Ti", "Ti", "Ti", "N", "N", "Ti", "Ti", "Ti", "N", "N", "N", "Ti", "N", "N", "Ti", "N", "Ti", "Ti", "Ti", "Ti", "Ti", "Ti", "Ti", "Ti", "As", "As", "As", "As", "As", "As", "As", "In", "In", "In", "In", "In", "As", "As", "As", "As", "As", "Al", "Al", "Al", "Al", "Al", "As", "As", "As", "As", "As", "In", "In", "In", "In", "In", "As", "As", "As", "As", "As", "Al", "Al", "Al", "Al", "Al", "As", "As", "As", "As", "As", "In", "In", "In", "In", "In", "As", "As", "As", "As", "As", "Al", "Al", "Al", "Al", "Al", "As", "As", "As", "As", "As", "In", "In", "In", "In", "In", "As", "As", "As", "As", "As", "Al", "Al", "Al", "Al", "Al", "As", "As", "As", "As", "As", "Ti", "N", "Ti", "Ti", "Ti", "Ti", "Ti", "Ti", "Ti", "Ti", "N", "N", "Ti", "N", "Ti", "N", "Ti", "N", "Ti", "N", "N", "N", "Ti", "Ti", "Ti", "Ti", "Ti", "Ti", "Ti", "Ti", "Ti", "Ti", "Ti", "N", "N", "N", "N", "N", "N", "N", "N", "Ti", "Ti", "Ti", "Ti", "Ti", "Ti", "Ti", "Ti", "Ti", "Ti", "Ti", "Ti", "Ti", "Ti", "Ti", "Ti"], "cartesian_positions_angstrom": [[1.732, 2.766, -15.114], [-5.574, 10.075, -15.043], [-7.658, 8.008, -15.063], [-7.614, 5.883, -14.985], [-7.123, 11.619, -15.075], [-5.515, 5.876, -15.019], [-3.442, 7.927, -14.988], [-0.346, 0.669, -15.083], [-9.234, 9.587, -15.058], [-5.541, 7.964, -14.966], [-0.353, 2.755, -15.008], [-2.432, 2.742, -15.01], [-3.97, 4.313, -14.996], [-1.893, 6.398, -14.982], [-0.337, 4.845, -14.998], [1.74, 4.838, -14.993], [-10.253, 8.521, -13.675], [-8.145, 10.588, -13.661], [-0.821, 7.416, -13.545], [-2.959, 5.382, -13.543], [-7.605, 5.881, -12.984], [-0.14, 2.646, -12.996], [-5.555, 7.971, -12.928], [1.813, 4.645, -12.879], [-8.033, 8.322, -12.427], [-2.618, 3.031, -12.374], [-5.857, 10.428, -12.388], [-5.216, 5.539, -12.335], [0.053, 0.295, -12.318], [-0.651, 5.111, -12.286], [-3.132, 7.66, -12.2], [1.868, 2.641, -10.633], [-2.035, 6.218, -10.124], [-2.086, 1.5, -10.056], [-6.158, 6.915, -9.99], [-6.257, 9.734, -9.839], [-8.549, 10.426, -8.781], [0.055, 2.109, -8.661], [-8.251, 6.238, -8.551], [0.019, 6.253, -8.519], [-4.114, 6.178, -8.522], [-8.411, 8.38, -7.299], [-4.145, 4.138, -7.174], [-4.108, 8.311, -7.209], [-0.002, 0.002, -7.337], [-0.036, 4.118, -7.235], [-10.438, 8.304, -5.908], [-6.218, 4.156, -5.861], [-6.268, 8.328, -5.949], [2.082, 4.159, -5.93], [-2.076, 4.151, -5.868], [-6.233, 10.389, -4.298], [-2.078, 6.233, -4.298], [-6.233, 6.233, -4.298], [-10.389, 10.389, -4.298], [-2.078, 2.078, -4.298], [-8.311, 6.233, -2.695], [0.0, 6.233, -2.695], [-4.156, 6.233, -2.695], [-8.311, 10.389, -2.695], [0.0, 2.078, -2.695], [-8.311, 8.311, -1.348], [-4.156, 4.156, -1.348], [-4.156, 8.311, -1.348], [0.0, 0.0, -1.348], [0.0, 4.156, -1.348], [-10.389, 8.311, 0.0], [-6.233, 4.156, 0.0], [-6.233, 8.311, 0.0], [2.078, 4.156, 0.0], [-2.078, 4.156, 0.0], [-6.233, 10.389, 1.603], [-2.078, 6.233, 1.603], [-6.233, 6.233, 1.603], [-10.389, 10.389, 1.603], [-2.078, 2.078, 1.603], [-8.311, 6.233, 3.206], [0.0, 6.233, 3.206], [-4.156, 6.233, 3.206], [-8.311, 10.389, 3.206], [0.0, 2.078, 3.206], [-8.311, 8.311, 4.554], [-4.156, 4.156, 4.554], [-4.156, 8.311, 4.554], [0.0, 0.0, 4.554], [0.0, 4.156, 4.554], [-10.393, 8.469, 5.918], [-6.244, 4.077, 5.893], [-6.23, 8.32, 5.802], [2.094, 4.187, 5.984], [-2.074, 4.065, 5.903], [-6.293, 10.436, 7.29], [-6.172, 6.248, 7.344], [-2.109, 6.111, 7.499], [-1.983, 2.093, 7.686], [2.039, 2.178, 7.718], [-8.337, 6.154, 8.776], [-0.066, 6.17, 9.151], [-4.265, 6.037, 9.096], [-8.124, 10.299, 9.117], [0.041, 2.09, 9.46], [-3.586, 8.247, 9.973], [-8.222, 8.1, 10.201], [-4.958, 3.942, 10.492], [-0.074, 4.202, 10.742], [-7.699, 11.283, 11.4], [-2.358, 5.864, 11.728], [1.814, 5.681, 11.821], [-9.962, 9.018, 11.789], [-5.106, 8.592, 11.964], [-7.149, 6.592, 11.993], [0.064, 1.386, 12.319], [-4.667, 4.024, 12.483], [2.253, 3.275, 12.455], [-2.577, 8.267, 12.573], [-4.708, 6.091, 12.584], [-2.455, 3.765, 13.13], [-7.533, 8.936, 13.121], [-0.323, 5.96, 13.187], [-9.517, 6.753, 13.137], [-8.062, 11.534, 14.45], [0.24, 1.142, 14.436], [-1.254, 4.724, 14.517], [-10.149, 9.44, 14.476], [2.318, 3.224, 14.48], [2.318, 5.315, 14.555], [-6.514, 9.994, 14.519], [0.226, 3.215, 14.51], [-4.887, 6.299, 14.561], [-4.9, 8.398, 14.586], [-8.602, 7.922, 14.538], [-2.815, 8.388, 14.588], [-3.355, 2.687, 14.62], [-7.012, 6.342, 14.619], [-2.777, 6.272, 14.648], [-4.873, 4.2, 14.655], [-9.636, 6.867, 15.909], [-2.302, 3.724, 15.962], [-7.536, 8.943, 15.899], [-0.253, 5.777, 15.968], [0.274, 1.116, 16.553], [-4.901, 6.308, 16.625], [2.346, 3.206, 16.558], [-2.82, 8.382, 16.642], [3.388, 4.243, 17.979], [-5.953, 5.282, 18.048], [1.307, 2.162, 17.98], [-3.876, 7.358, 18.047], [-2.312, 3.712, 18.038], [-7.516, 8.919, 17.973], [-0.238, 5.791, 18.04], [-9.6, 6.841, 17.975], [-2.306, 1.624, 18.006], [-7.512, 6.838, 17.981], [-0.22, 3.7, 18.012], [-5.434, 8.916, 17.987], [-7.545, 11.012, 17.993], [-4.392, 3.715, 18.073], [-9.614, 8.936, 18.009], [-2.319, 5.794, 18.041], [0.257, 1.138, 19.395], [-4.912, 6.32, 19.45], [2.337, 3.214, 19.405], [-2.837, 8.396, 19.45], [-2.286, 3.678, 20.115], [-7.513, 8.9, 20.04], [-0.2, 5.764, 20.118], [-9.579, 6.832, 20.038]]}}], "notes_on_the_results": {"notes": ["in cells 1, 2 and 3 the two interfaces together are rich in the semiconductor's anions, as the search could choose among a face's endings and add atoms; a real contact with fewer to draw on could have another barrier", "the search could add or remove atoms at the chemical potentials given, as if from a reservoir, and the interface energy includes what that gained; had the two crystals been their only source, with pure elements left over or the alloy's proportions shifted, the same cells would give 1.20 J/m², or less if those elements reacted in turn", "along (001) this ordered alloy is a stack of pure planes, and the search tried only three of each face's four endings, so which parent compound's layer meets the contact, and a surplus of up to a plane, may come from that limit or from only a slight preference"]}, "run_times": ["structure search with the learned potential PET-MAD, 7 runs (138 to 218 atoms): 734 to 1,273 s each on 16 vCPUs (AMD EPYC).", "r²SCAN relaxation in our DFT code (215 atoms): 307 s on 60 vCPUs (AMD EPYC).", "r²SCAN single point in our DFT code (215 atoms): 530 s on 60 vCPUs (Intel Xeon).", "r²SCAN relaxation in our DFT code, 2 runs (138 to 168 atoms): 226 to 341 s each on 16 vCPUs (AMD EPYC).", "r²SCAN single point in our DFT code (138 atoms): 112 s on 16 vCPUs (AMD EPYC).", "r²SCAN single point in our DFT code (168 atoms): 182 s on 60 vCPUs (AMD EPYC)."]}